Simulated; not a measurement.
{"subject": "Si with Se on 0.781% of the Si sites (3.9×10²⁰ cm⁻³)", "series": ["Dopants on 0.781% of the Si sites of Si (3.9×10²⁰ cm⁻³)", "Se in Si"], "host": {"name": "Si", "space_group": "Fd-3m", "conventional_vectors_ang": {"a": [5.444, 0.0, 0.0], "b": [0.0, 5.444, 0.0], "c": [0.0, 0.0, 5.444]}, "about": "Its lattice was relaxed beforehand in our DFT code, with r²SCAN.", "conduction_edge_at": "0.83 of the way from Γ to X", "valence_edge_at": "Γ"}, "cell": {"about": "One neutral dopant in a periodic cell with the undoped lattice, so the dopants form an ordered array, all of them substitutional, with no pairs, clusters or compensating defects. It doesn't show whether so much can be dissolved, or how much of it would be active in a real sample. In particular, one neutral dopant can't form a negative DX centre by taking another's electron.", "formula": "Si127Se", "nearest_dopants_apart_ang": 15.4, "vectors_ang": [[0.0, 10.889, 10.889], [10.889, 0.0, 10.889], [10.889, 10.889, 0.0]]}, "structure": {"method": "r²SCAN in VASP 6.6.1 (our patched build), on a k-mesh of 3×3×3, through Γ, with our own optimiser. PBEsol first relaxed 6 starts with no symmetry in a cell of 64 atoms: the dopant on its site, with its neighbours moved out or in, with a bond broken in either of two ways, and shaken. r²SCAN then relaxed the lowest few there, each with the symmetry that it nearly had, and the best once more with no symmetry and a bond stretched. The lowest, and up to three others that might be lower at this concentration, were then relaxed in this cell. A form with less symmetry is taken only if it's lower by about 0.03 eV. In r²SCAN, a dopant whose valence differs from the replaced atom's began with a moment, and unless one is given lost it, or was lower without it. A hybrid's own relaxation, which wasn't run, might trap a carrier that this leaves free.", "known_error": "The search can miss a lower form for a dopant with two or more spare electrons. ", "site": "Si site, beside 4 Si", "point_group": "-43m", "keeps_the_site's_symmetry": true, "dopant's_move_ang": 0.0, "bonds_ang": ["Si 2.540", "Si 2.540", "Si 2.540", "Si 2.540"], "the_replaced_atom's_bonds_ang": ["Si 2.357", "Si 2.357", "Si 2.357", "Si 2.357"], "atoms_near_the_dopant_ang": ["Se 0.000 0.000 0.000", "Si -1.467 1.467 1.467", "Si 1.467 -1.467 1.467", "Si -1.467 -1.467 -1.467", "Si 1.467 1.467 -1.467", "Si 2.738 2.738 0.017", "Si -2.738 -2.738 0.017", "Si 2.738 0.017 2.738", "Si -0.017 -2.738 2.738", "Si -2.738 0.017 -2.738", "Si -0.017 2.738 -2.738", "Si 0.017 2.738 2.738", "Si -2.738 -0.017 2.738", "Si -2.738 2.738 -0.017", "Si 0.017 -2.738 -2.738", "Si 2.738 -0.017 -2.738", "Si 2.738 -2.738 -0.017"]}, "lattice_strain": {"method": "r²SCAN in VASP 6.6.1 (our patched build): the doped cell's stress, less the undoped cell's and corrected for the plane waves' cutoff and the forces left on its atoms, over the host's stiffness. This is the strain that would free the cell, to first order, averaged over the dopant's orientations. It includes the free carriers' own effect. The bands below are at the undoped lattice, and the gap's further change is the undoped host's under this strain, in r²SCAN.", "known_error": "Against measured lattices, for 17 dopants in Si, Ge, diamond, GaAs, GaSb and two oxides, the median error in the strain over the dopants' density was 0.25 Å³, or 9%, with every sign right, which passed our check. In those oxides, Nb's in SrTiO₃ was 1% too large, and Sn's in In₂O₃ 37% too small. It has no layered host.", "mean_linear_strain_percent": 0.048, "linear_strain_over_the_dopants'_density_ang3": 1.25, "gap's_further_change_eV": 0.002}, "bands": {"method": "Each method is a self-consistent run in VASP 6.6.1 (our patched build) on the structure above, with a Gaussian smearing of 0.08 eV and no spin–orbit coupling. Our own script unfolds its orbitals by projecting them on the host's Bloch states. A doped cell's band edge is where most of the weight of the host's edge state has gone, so the dopant's own states may lie in the gap beyond it. Where the dopant splits degenerate states, an edge or valley is the mean of those that fold onto one k-point of the cell. Changes are from the same cell with no dopant, and an edge's own shift is against the mean potential at the cores of the host's atoms beyond the dopant's neighbours. A share on an atom is that of the weight within all the atoms' spheres. Carriers count as free where over half of their orbital (or 35%, if that gives a whole number of them) lies on the host's few states nearest the edge, or nearly all on its nearest dozen, and the edge itself holds some. Two filled orbitals that share one such state evenly count as one. The plane waves reach 330 eV, with the PAW files Se_GW and Si_GW. Levels are from the doped cell's valence edge, and their ranges are over the k-points that were run. The dopant's own are the states with over a quarter of their weight on it, within the energies that were looked at. For these levels, an edge that isn't well defined is taken as the undoped cell's, aligned by the potential at the cores, or, in a cell with no free carriers or partly filled band, as its lowest empty level, if that is higher.", "known_error": "Which of a dopant's carriers are bound, and its own levels, weren't checked against measurements, and one dopant in a cell can't be a mixture of charge states. Mo on 6.25% of In₂O₃'s In sites has no free electrons here in HSE06, though measured Mo-doped films have 2 to 5×10²⁰ cm⁻³. In our tests on F in ZnO and Al in Si, a cutoff of 620 eV with finer grids moved the meta-GGAs' change of gap, Fermi level and mass by at most 1%. For Al in 54 atoms of Si, a finer k-mesh moved HSE06's by 3%, 1% and under 1%. The array's shape matters. For 147 dopants in two shapes of cell, scaled to one concentration, r²SCAN's change of gap differed by a median of 0.012 eV (28% of it), and for one in ten by over 0.04 eV, or more than its own size.", "HSE06, a screened hybrid": {"k_mesh": "2×2×2, through Γ", "spin": "It was run without spin.", "outcome": "The dopant mixes so strongly with the host's conduction band that its electrons are neither clearly free nor clearly bound, so they are given no number, Fermi level or mass.", "undoped_gap_eV": 1.143, "conduction_edge": {"note": "It isn't well defined, since the dopant spreads its weight over levels that lie well apart.", "split_between": [{"shift_eV": -0.245, "weight_percent": 43}, {"shift_eV": 0.048, "weight_percent": 37}, {"shift_eV": 0.217, "weight_percent": 19}]}, "valence_edge": {"shift_eV": -0.042, "weight_kept_percent": 98, "on_the_dopant_percent": 0.7}, "gap_between_the_cell's_filled_and_empty_bands_at_the_k_points_run_eV": 0.157, "conduction_band_at_the_level_that_one_electron_for_each_dopant_would_reach": {"slope_over_the_undoped_band's": 0.95, "at_each_pair_of_k_points": [0.96, 0.95, 0.95], "with_only_the_seven_nearest_put_down_to_the_array": 0.94, "with_the_array's_own_slowing": 0.81, "weight_kept_percent": 68, "on_the_dopant_percent": 3.0, "mostly_in_its_shell": "s", "on_the_replaced_atom_when_undoped_percent": 0.8}, "impurity_bands_in_the_gap": [{"range_at_its_few_k_points_eV": [0.64, 1.02], "on_the_dopant_percent": 12, "on_its_neighbours_percent": 33, "can_hold_electrons": 2}], "energies_looked_at_eV": [-0.9, 3.2], "notes": ["Its k-mesh is too coarse to give a wide band's mean level or filling, and may part one such band into several entries."]}, "r²SCAN, a meta-GGA": {"k_mesh": "5×5×5, through Γ", "spin": "It was run without spin.", "outcome": "The dopant mixes so strongly with the host's conduction band that its electrons are neither clearly free nor clearly bound, so they are given no number, Fermi level or mass.", "undoped_gap_eV": 0.779, "conduction_edge": {"note": "It isn't well defined, since the dopant spreads its weight over levels that lie well apart.", "split_between": [{"shift_eV": -0.17, "weight_percent": 55}, {"shift_eV": 0.056, "weight_percent": 25}, {"shift_eV": 0.229, "weight_percent": 18}]}, "valence_edge": {"shift_eV": -0.043, "weight_kept_percent": 98, "on_the_dopant_percent": 0.8}, "gap_between_the_cell's_filled_and_empty_bands_at_the_k_points_run_eV": -0.011, "impurity_bands_in_the_gap": [{"mean_eV": 0.71, "range_eV": [0.39, 0.82], "filled_percent": 93, "on_the_dopant_percent": 12, "on_its_neighbours_percent": 33, "can_hold_electrons": 2}], "energies_looked_at_eV": [-0.9, 2.8], "notes": ["The cell's own gap is negative, as its filled and empty bands overlap."]}, "TASK, a meta-GGA made for band gaps": {"k_mesh": "5×5×5, through Γ", "spin": "It was run without spin.", "outcome": "The dopant mixes so strongly with the host's conduction band that its electrons are neither clearly free nor clearly bound, so they are given no number, Fermi level or mass.", "undoped_gap_eV": 1.024, "conduction_edge": {"note": "It isn't well defined, since the dopant spreads its weight over levels that lie well apart.", "split_between": [{"shift_eV": -0.229, "weight_percent": 45}, {"shift_eV": 0.033, "weight_percent": 30}, {"shift_eV": 0.209, "weight_percent": 23}]}, "valence_edge": {"shift_eV": -0.047, "weight_kept_percent": 98, "on_the_dopant_percent": 0.8}, "gap_between_the_cell's_filled_and_empty_bands_at_the_k_points_run_eV": 0.041, "impurity_bands_in_the_gap": [{"mean_eV": 0.89, "range_eV": [0.56, 1.0], "filled_percent": 97, "on_the_dopant_percent": 13, "on_its_neighbours_percent": 35, "can_hold_electrons": 2}], "energies_looked_at_eV": [-1.0, 3.0]}, "LAK, a meta-GGA made for gaps and bonding": {"k_mesh": "5×5×5, through Γ", "spin": "It was run without spin.", "outcome": "The dopant mixes so strongly with the host's conduction band that its electrons are neither clearly free nor clearly bound, so they are given no number, Fermi level or mass.", "undoped_gap_eV": 1.136, "conduction_edge": {"note": "It isn't well defined, since the dopant spreads its weight over levels that lie well apart.", "split_between": [{"shift_eV": -0.21, "weight_percent": 44}, {"shift_eV": 0.031, "weight_percent": 33}, {"shift_eV": 0.197, "weight_percent": 22}]}, "valence_edge": {"shift_eV": -0.042, "weight_kept_percent": 98, "on_the_dopant_percent": 0.7}, "gap_between_the_cell's_filled_and_empty_bands_at_the_k_points_run_eV": 0.041, "impurity_bands_in_the_gap": [{"mean_eV": 1.01, "range_eV": [0.71, 1.11], "filled_percent": 96, "on_the_dopant_percent": 14, "on_its_neighbours_percent": 37, "can_hold_electrons": 2}], "energies_looked_at_eV": [-0.9, 3.0]}}, "run_times": ["PBEsol relaxation of a doped cell in VASP, 6 runs (64 atoms): 186 to 320 s each on 8 vCPUs (AMD EPYC, Intel Xeon).", "r²SCAN relaxation of a doped cell in VASP, 2 runs (64 atoms): 612 to 665 s each on 16 vCPUs (AMD EPYC).", "r²SCAN relaxation of a doped cell in VASP, 2 runs (64 to 128 atoms): 703 to 895 s each on 32 vCPUs (AMD EPYC).", "r²SCAN bands of the doped cell in VASP (128 atoms): 1,661 s on 32 vCPUs (AMD EPYC).", "r²SCAN stress of the doped cell in VASP (128 atoms): 2,359 s on 32 vCPUs (AMD EPYC).", "r²SCAN stress of the undoped cell in VASP (128 atoms): 2,045 s on 32 vCPUs (AMD EPYC).", "r²SCAN bands of the undoped cell in VASP (128 atoms): 3,886 s on 32 vCPUs (Intel Xeon).", "r²SCAN bands of the undoped cell with carriers in a uniform background in VASP (128 atoms): 2,453 s on 32 vCPUs (AMD EPYC).", "TASK bands of the doped cell in VASP (128 atoms): 1,328 s on 32 vCPUs (AMD EPYC).", "TASK bands of the undoped cell in VASP (128 atoms): 1,757 s on 32 vCPUs (AMD EPYC).", "LAK bands of the doped cell in VASP (128 atoms): 4,598 s on 32 vCPUs (AMD EPYC).", "LAK bands of the undoped cell in VASP (128 atoms): 1,463 s on 32 vCPUs (AMD EPYC).", "HSE06 bands of the doped cell in VASP (128 atoms): 17,090 s on 32 vCPUs (AMD EPYC).", "HSE06 bands of the undoped cell in VASP (128 atoms): 13,068 s on 32 vCPUs (AMD EPYC).", "HSE06 bands of the undoped cell with carriers in a uniform background in VASP (128 atoms): 12,553 s on 32 vCPUs (Intel Xeon)."]}